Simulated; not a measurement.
{"formula": "MgZn7O8", "space_group": "Cm", "property": "effective masses", "method": {"name": "r²SCAN without spin–orbit coupling or phonons, as the bare bands' conductivity masses, averaged over each edge's carriers at 300 K", "program": "The DFT code and BoltzTraP2 26.3.1"}, "notes": ["A carrier's mass is the harmonic mean over directions.", "The distance to the next band is the least at one k-point, among the states within 0.1 eV of the edge.", "The calculated cell is nearly 4 copies of a smaller one. That folds the bands, so the next band can be the same one, brought from another wavevector.", "The remaining notes are on the crystal's structure and ground state.", "The gap of an oxide of Zn, Cd, In or tetravalent Sn in r²SCAN is often half the real one."], "caution": "Some of these results are doubtful; see the notes after them.", "values": {"electron_mass_mₑ": 0.24, "electron_masses_by_direction_mₑ": {"at 9° from a": 0.23, "along b": 0.24, "at 9° from the normal to the ab plane": 0.24}, "electron_density_of_states_mass_mₑ": 0.23, "effective_density_of_conduction_states_at_300_K_per_cm3": 2.7e+18, "distance_to_the_next_conduction_band_eV": 4.45, "hole_mass_mₑ": 2.1, "hole_masses_by_direction_mₑ": {"along b": 1.8, "normal to the ab plane": 1.8, "along a": 3.1}, "hole_density_of_states_mass_mₑ": 3.1, "effective_density_of_valence_states_at_300_K_per_cm3": 1.4e+20, "distance_to_the_next_valence_band_eV": 0.0}, "structure": {"cell": {"a": 10.398, "b": 6.478, "c": 7.649, "beta": 132.82}, "sites": [["Mg", "2a", 0, 0, 0], ["Zn", "2a", 0.0854, 0, 0.6678], ["Zn", "2a", 0.5023, 0, 0.0019], ["Zn", "2a", 0.5832, 0, 0.6656], ["Zn", "4b", 0.2499, 0.2514, 0.4994], ["Zn", "4b", 0.3349, 0.2482, 0.167], ["O", "2a", 0.1894, 0, 0.9999], ["O", "2a", 0.2754, 0, 0.6672], ["O", "2a", 0.6926, 0, 0.0006], ["O", "2a", 0.775, 0, 0.6682], ["O", "4b", 0.0245, 0.2493, 0.166], ["O", "4b", 0.441, 0.2505, 0.5001]], "relaxed_in": "r²SCAN", "starting_structure": "an ordered model of a disordered alloy, made by putting other elements into a structure from the Materials Project or the Crystallography Open Database and relaxing it with the learned potential PET-OMat"}, "ground_state": {"method": "r²SCAN", "program": "dft", "energy_above_hull_meV_per_atom": 12, "magnetic_order": "none"}, "notes_on_the_results": {"notes": ["The gap of these bands, 1.54 eV, is well under HSE06's with spin–orbit coupling, 2.81, so a light band's mass is probably too light."], "on_the_method": {"known_error": "These bands' gap is far from HSE06's, which our tests don't cover, and a light band's mass can then be off by a factor of two or more."}}, "run_times": {"this_property": ["r²SCAN single point with band energies, 5 runs (16 atoms, 45 k-points): from 7 s (bands at 78 k-points) to 23 s (bands at 320 k-points) on 16 vCPUs (AMD EPYC), summing to 84 s.", "r²SCAN single point with band energies (16 atoms, 45 k-points, bands at 42 k-points): 15 s on 4 vCPUs (AMD EPYC).", "BoltzTraP2, band interpolation and Boltzmann transport (16 atoms, 5 bands, 559 irreducible k-points): 44 s on 4 vCPUs (AMD EPYC).", "Together these used 26 vCPU-minutes."]}}